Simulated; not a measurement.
{"formula": "MgZn3Se4", "space_group": "P-43m", "property": "a dopant's or impurity's charge states, levels and formation energy", "of": {"defect": "Ca on Zn's site"}, "series": ["Guests on Zn's site in MgZn3Se4 (P-43m)", "Ca on Zn's site in different crystals"], "results": {"r²SCAN": {"method": {"name": "r²SCAN supercell at one k-point, searched from several starting structures in PBEsol, corrected for its size, and set against HSE06's band edges, with the energies of the states that are stable or nearly so from a larger supercell of 96 atoms", "program": "VASP 6.6.1 for the supercells and the alignment of the band edges, and our DFT code for the host's permittivities, gap in HSE06 and competing phases, with our own scripts for the search, the relaxations and the size correction", "known_error": "As it's run here, against 16 measured levels of s and p elements on a site (12 in Si or Ge), this method was 0.09 eV off on average, or 7% of the gap (34% at worst), where guessing mid-gap is 31% off. That passed our mark. It gave no value for 2 more. The tests of the method as it's run here weren't blind: the calculation, and our rules for which values count, were refined after results on those cases had been seen, though nothing was fitted to them. Formation energies were checked only for 8 interstitial 3d metals in Si, and were 0.43 eV (16%) from measured ones on average, and mostly too low.", "formation_energies": "They are VASP's, all lowered by 0.01 eV, which is our DFT code's difference from it on single points at a charge of 0, each with its own elements. That is because VASP's PAW files here are lighter."}, "values": {"host_band_gap_in_HSE06_eV": 2.64, "stable_charges": [0], "transition_levels": [], "formation_energy_with_fermi_level_at_valence_band_top_eV": {"0": 1.11}, "formation_energy_with_fermi_level_in_mid_gap_eV": 1.11, "growth_for_these_energies": {"favours_the_defect": "most", "chemical_potentials_from_elements_at_0_K_eV": {"Ca": -2.92, "Zn": 0.0}, "in_equilibrium_with": ["the phases into which the crystal would decompose, in its place", "solid ZnSe from the Materials Project", "solid CaSe from the Materials Project"]}}, "bader_charges": {"method": "Bader's partition of r²SCAN's density in our DFT code, on VASP's structures and spins, in units of e. They are usually much smaller than formal charges.", "by_the_cell's_charge": {"0": {"guest": 1.48, "atom_that_it_replaces": 0.84, "nearest_neighbours": [{"element": "Se", "count": 4, "mean_charge": -1.2, "in_the_perfect_crystal": -1.04}]}}}, "second_code": {"method": "Our DFT code repeated the stable states in r²SCAN as single points on VASP's structures and spins, with its own PAW files and its own energies of the elements. It then searched each for a lower electronic state, with the spin free and the atoms held. The structures, the band edges, any change in a larger supercell and any hydrogen-like estimate are taken from the first calculation, so those aren't checked.", "formation_energy_from_the_elements_in_mid_gap": {"VASP_eV": -1.8, "dft_eV": -1.81, "difference_as_percent": -0.7}, "search_by_charge": {"0": "It found no state more than 0.05 eV lower."}}}, "HSE06": {"method": {"name": "HSE06 supercell at one k-point, with the atoms relaxed from where r²SCAN left them after a search in PBEsol, and corrected for its size, with r²SCAN's changes of energy in a larger supercell of 96 atoms", "program": "Our DFT code, after the semilocal runs in VASP 6.6.1, with our own scripts for the search, the relaxations and the size correction", "known_error": "As it's run here, against 18 measured levels of s and p elements on a site (13 in Si or Ge), this method was 0.08 eV off on average, or 9% of the gap (36% at worst), and mostly too high, where guessing mid-gap is 32% off. That passed our mark. The tests of the method as it's run here weren't blind: the calculation, and our rules for which values count, were refined after results on those cases had been seen, though nothing was fitted to them."}, "values": {"host_band_gap_eV": 2.64, "stable_charges": [0], "transition_levels": []}}, "DD-RSH-CAM": {"method": {"name": "DD-RSH-CAM supercell at one k-point, with the atoms relaxed from where r²SCAN left them after a search in PBEsol, and corrected for its size, with r²SCAN's changes of energy in a larger supercell of 96 atoms", "program": "Our DFT code, after the semilocal runs in VASP 6.6.1, with our own scripts for the search, the relaxations and the size correction", "known_error": "As it's run here, against 16 measured levels of s and p elements on a site (13 in Si or Ge), this method was 0.10 eV off on average, or 10% of the gap (42% at worst), and mostly too high, where guessing mid-gap is 31% off. That passed our mark. It gave no value for 2 more. The tests of the method as it's run here weren't blind: the calculation, and our rules for which values count, were refined after results on those cases had been seen, though nothing was fitted to them."}, "values": {"host_band_gap_eV": 3.37, "stable_charges": [2, 0], "further_charges_may_be_stable": true, "transition_levels": [{"charges": "+2/0", "above_valence_band_eV": 0.06, "below_conduction_band_eV": 3.31}]}}}, "agreement": "The functionals r²SCAN, HSE06 and DD-RSH-CAM disagree on whether this defect can turn positive (a donor level): in r²SCAN and HSE06 it is stable at a charge of 0; in DD-RSH-CAM at +2 and 0. A level counts here however deep it is, and needn't dope the crystal. Further charges may be stable in DD-RSH-CAM. No level has a value in two of them. These results aren't independent: the hybrids start from r²SCAN's structures and spins, or from each other's, and try no other charge, and r²SCAN takes HSE06's band edges.", "formation_energy_from_the_elements_in_mid_gap": {"about": "The guest comes from its element at 0 K, and any atom that it replaces returns to its own, so no compound limits their chemical potentials. The Fermi level is in the middle of HSE06's gap, and each method has its own lowest charge there. The elements have r²SCAN's structures and magnetic orders in each method, but for weak moments and moves worth under 0.05 eV, and any change that r²SCAN found in a larger supercell is added in each. Unless it's noted otherwise, the r²SCAN and rev-vdW-DF2 values are VASP's, shifted by our DFT code's difference from it on single points in r²SCAN. The HSE06 value comes from the same code and supercells as its levels, with no dispersion forces. The rev-vdW-DF2 value comes from single points in VASP on r²SCAN's structures and spins, at each charge within 0.5 eV of the lowest in r²SCAN. HSE06's and rev-vdW-DF2's formation energies haven't been checked against measurements.", "r²SCAN": {"program": "VASP, shifted towards our DFT code", "charge": 0, "energy_eV": -1.81}, "HSE06": {"program": "our DFT code", "charge": 0, "energy_eV": -1.54, "by_charge_with_fermi_level_at_valence_band_top_eV": {"0": -1.54}}, "rev-vdW-DF2": {"program": "VASP, shifted towards our DFT code", "charge": 0, "energy_eV": -1.62}, "agreement": {"on_the_sign": "they agree", "spread_eV": 0.27, "spread_as_percent_of_the_mean_size": 16}}, "explaining_quantities": {"about": "These are for the first supercell, and the charges that came out stable, except those whose energy is only an estimate. Each functional relaxes from the last one's structure, and stops once it's predicted to gain under 8 meV more (16 in r²SCAN, after its first step), so distances may be a few hundredths of an Å off its own minimum, or still the last one's. One k-point can split bonds that should be equal, by as much as 6% for a soft centre in a narrow gap, and so a splitting of that size doesn't show a real distortion. A guest's move off its site may be false too. Orbitals are Kohn–Sham ones at the supercell's one k-point, which misses the band edges, and count from that functional's own valence-band top with no correction for the cell's charge, so they aren't transition levels. The nearest atoms needn't all be bonded.", "host_band_edges_on_r²SCAN's_structure_with_the_mean_potentials_aligned": {"r²SCAN": {"valence_band_top_eV": 0.0, "conduction_band_bottom_eV": 2.12}, "HSE06": {"valence_band_top_eV": -0.35, "conduction_band_bottom_eV": 2.29}}, "host_static_permittivity_in_r²SCAN_principal_values": [8.8, 8.8, 8.8], "r²SCAN": {"moments_and_shares": "within VASP's atomic spheres", "nearest_atoms_of_the_replaced_atom_Å": {"Se": [2.46, 2.46, 2.47, 2.47]}, "by_charge": {"0": {"no_atom_moved_in_this_functional": true, "nearest_atoms_Å": {"Se": [2.75, 2.76, 2.76, 2.77]}, "guest_off_its_site_Å": 0.03, "largest_move_of_a_host_atom_Å": 0.32, "the_cell's_moment_μB": 0, "highest_filled_orbital": {"eV": -0.36, "percent_on_the_guest": 1}, "lowest_empty_orbital": {"eV": 3.61, "percent_on_the_guest": 1}}}}, "HSE06": {"moments_and_shares": "Hirshfeld's and Voronoi's, in our DFT code", "nearest_atoms_of_the_replaced_atom_Å": {"Se": [2.46, 2.46, 2.47, 2.47]}, "by_charge": {"0": {"nearest_atoms_Å": {"Se": [2.73, 2.74, 2.75, 2.75]}, "guest_off_its_site_Å": 0.03, "largest_move_of_a_host_atom_Å": 0.29, "the_cell's_moment_μB": 0, "highest_filled_orbital": {"eV": -0.39, "percent_on_the_guest": 2}, "lowest_empty_orbital": {"eV": 4.19, "percent_on_the_guest": 2}}}}, "DD-RSH-CAM": {"moments_and_shares": "Hirshfeld's and Voronoi's, in our DFT code", "nearest_atoms_of_the_replaced_atom_Å": {"Se": [2.47, 2.47, 2.47, 2.47]}, "by_charge": {"+2": {"nearest_atoms_Å": {"Se": [2.76, 2.79, 2.8, 3.12, 3.19, 3.25], "Zn": [3.11, 3.23], "Mg": [3.22]}, "guest_off_its_site_Å": 1.85, "largest_move_of_a_host_atom_Å": 0.92, "the_cell's_moment_μB": 0, "highest_filled_orbital": {"eV": -0.28, "percent_on_the_guest": 2}, "lowest_empty_orbital": {"eV": 3.12, "percent_on_the_guest": 3}}, "0": {"nearest_atoms_Å": {"Se": [2.74, 2.75, 2.75, 2.75]}, "guest_off_its_site_Å": 0.02, "largest_move_of_a_host_atom_Å": 0.29, "the_cell's_moment_μB": 0, "highest_filled_orbital": {"eV": -0.38, "percent_on_the_guest": 2}, "lowest_empty_orbital": {"eV": 4.89, "percent_on_the_guest": 3}}}}}, "structure": {"host": {"relaxed_in": "r²SCAN", "relaxed_by": "our DFT code", "cell": {"a": 5.738}, "sites": [["Mg", "1a", 0, 0, 0], ["Zn", "3c", 0, 0.5, 0.5], ["Se", "4e", 0.2562, 0.2562, 0.2562]], "starting_structure": "an ordered model of a disordered alloy, made by putting other elements into a structure from the Materials Project or the Crystallography Open Database and relaxing it with the learned potential PET-OMat"}, "defect_in_r²SCAN": {"supercell_vectors_Å": [[-5.738, -5.738, 5.738], [-5.738, 5.738, 5.738], [-5.738, 0.0, -11.475]], "the_16_nearest_atoms_from_the_guest_by_charge_Å": {"0": [["Se", 1.61, -1.6, -1.56], ["Se", 1.64, 1.56, 1.58], ["Se", -1.64, -1.6, 1.54], ["Se", -1.66, 1.55, -1.58], ["Zn", 2.91, -0.04, -2.91], ["Zn", 2.92, 2.91, 0.01], ["Zn", -2.94, -0.05, 2.9], ["Mg", -0.01, 2.92, 2.91], ["Zn", -2.95, 2.9, -0.02], ["Mg", -0.04, 2.92, -2.93], ["Zn", 2.92, -0.02, 2.93], ["Mg", -0.01, -2.95, 2.92], ["Mg", -0.02, -2.95, -2.93], ["Zn", 2.92, -2.96, -0.01], ["Zn", -2.95, -0.02, -2.93], ["Zn", -2.95, -2.96, 0.0]]}}}, "notes": {"on all the methods": ["Charges from +2 to −2 were calculated, in a supercell of 48 atoms whose images lie 9.9 Å apart. There, at one mean-value k-point, away from Γ, VASP relaxed 23 defect structures with PBEsol, and then, with r²SCAN, the best at each charge that the defect held. A relaxation stops, often at its first step in the second functional, once it is predicted to gain under 4 meV more in the first or 8 meV in the second (16 after its first step), and that gain is counted. One that runs out of steps may have up to 50 meV left. The size correction (after Kumagai and Oba) uses a static permittivity of 8.8. Of the structures in PBEsol, 4 began from random distortions, at a charge of 0. Where PBEsol left other forms near the best there, the lowest few were relaxed in r²SCAN too. Last, one in PBEsol began from the best structure of a nearby charge. That stage found no clearly lower state that is counted.", "An electron that might trap itself beside it wasn't sought.", "Only the nearest neighbours are listed, so longer bonds may be left out.", "Every value leaves out spin–orbit coupling, which in r²SCAN narrows the host's gap by 0.12 eV (6%).", "The host was relaxed with its symmetry kept. On a coarser k-mesh that both codes took, VASP's gap with the supercell's PAW files differs from our DFT code's in HSE06 by −0.017 eV (−0.7%), and in DD-RSH-CAM by −0.040 eV (−1.2%).", "DD-RSH-CAM's share of exact exchange comes from the electronic permittivity in r²SCAN, and wasn't made self-consistent. Fitted to the screening in the random-phase approximation on r²SCAN's bands, its inverse range is 1.21 Å⁻¹.", "The search can still miss a lower structure. In 91 settled defects of a random sample, twelve further random starting structures at each charge that they held lowered the least energy at some Fermi level by over 0.1 eV in 11, in r²SCAN's first supercell. The median of those falls was 0.4 eV (17% of the gap), and the largest 1.9 eV. Counting unstable charges too, 27 of 424 states fell by over 0.1 eV. This record's values include no such further random structures.", "To scale any error here, 0.1 eV is 3.8% of this crystal's gap in HSE06. The tests and other runs of ours that the methods' notes cite mostly used earlier builds of the programs."], "on r²SCAN": ["Aligned by the mean electrostatic potential, HSE06's valence-band top lies 0.35 eV below r²SCAN's, and its conduction-band bottom 0.17 eV above r²SCAN's, whose gap is 2.12 eV with the supercell's settings. Unless it is said below, a deep level stays put while those edges move, so its depth changes by that edge's shift.", "With r²SCAN, VASP also relaxed the states that are stable or nearly so in a larger supercell, of 96 atoms whose images lie 14.1 Å apart, and corrected them likewise. That changed their energies by −0.01 eV at 0. The results include those changes, while the structures are the first cell's. Any other charge takes the change of the nearest one that was repeated. Counting from the valence-band top, the first cell alone gave no level in the gap.", "The defect is neutral at every Fermi level, with no level in the gap.", "At a charge of 0, it has 4 Se at 2.76 Å, where Zn had 4 Se at 2.46 Å.", "These energies put the crystal 14 meV per atom above its competing phases of other formulas, which is within the functional's error, so it is taken as level with them, which narrows the chemical potentials' range or fixes them.", "With the Fermi level at the valence-band top, the formation energy is 2.18 eV at a charge of +2, 5.03 eV at −1 and 7.96 eV at −2. By these runs those charges are never stable, and in a larger cell the defect may not keep them.", "The supercell's shape and volume were held, and the strain around this Ca reaches its images, so the formation energies may be too high or too low.", "HSE06 often makes so wide a gap too narrow, by a few tenths of an eV or, in the widest, by over 2 eV, so levels may lie further from one edge or both than is given, and one just inside the true gap may be missed. The edges' error also passes into the formation energies of charged states, and of those with a shallow or localised carrier.", "The chemical potentials rest on energies at 0 K in r²SCAN, by our DFT code, of the elements, the host and any competing phases, each relaxed within its symmetry and searched for lower magnetic states in small cells. Those phases were picked from lists of known and predicted crystals by earlier calculations and learned potentials' estimates, so one may have been missed. Unmeasured cells that seem to be only the host with a little of the guest weren't counted.", "The formation energy depends only on the difference between the two chemical potentials, and other pairs may give the same."], "on HSE06": ["Our DFT code then relaxed the perfect cell and four of the defect's structures in HSE06, on the same lattice. The perfect cell's atoms hardly moved. The valence-band top and the gap of 2.64 eV are HSE06's by our DFT code for the crystal's own cell, whose atoms were relaxed likewise, but on a k-mesh and with its symmetry kept. That hardly changed the gap.", "At each structure's end our DFT code searched for a lower electronic state, with the net spin free. The atoms were held in that search, so it can miss a state that is lower only once they have moved. For the states that count it found none more than 0.03 eV lower.", "With r²SCAN, VASP also relaxed the states that are stable or nearly so in a larger supercell, of 96 atoms whose images lie 14.1 Å apart, and corrected them likewise. That changed their energies by −0.01 eV at 0. HSE06 wasn't run in that cell, and its energies at those charges are given the same changes. Any other charge takes the change of the nearest one that was repeated.", "The defect is neutral at every Fermi level, with no level found in the gap. No positive state was found to be stable in the gap (though the crossing (+2/0) lies only 0.25 eV inside the valence band). No negative state was found to be stable in the gap.", "Counting from the valence-band top, the study from r²SCAN's energies, in the same gap, has no level in the gap.", "At a charge of 0, it has 4 Se at 2.74 Å, where Zn had 4 Se at 2.46 Å.", "At a charge of +2 it can rearrange, but the best such structure that was found misses being stable by 0.50 eV where it comes nearest: it has 6 Se at 2.75 to 3.28 Å, 2 Zn at 3.11 to 3.24 Å and 1 Mg at 3.21 Å, where Zn had 4 Se at 2.46 Å (of which 1 Se is now 3.61 Å away), and lies 1.8 Å off the site, and 2 Se atoms have moved 0.9 to 1.0 Å off their sites, and two Se have formed a bond of 2.37 Å.", "The defect's own relaxation in HSE06 gained 0.31 eV at +2, 0.01 eV at 0, 0.02 eV at −1 and 0.01 eV at −2.", "HSE06 often makes so wide a gap too narrow, by a few tenths of an eV or, in the widest, by over 2 eV, so levels may lie further from one edge or both than is given, and one just inside the true gap may be missed."], "on DD-RSH-CAM": ["Our DFT code then relaxed the perfect cell and four of the defect's structures in DD-RSH-CAM, on the same lattice. The perfect cell's atoms moved by up to 0.02 Å, which gained 0.03 eV, and the defect's structures were given the same moves beforehand. The valence-band top and the gap of 3.37 eV are DD-RSH-CAM's by our DFT code for the crystal's own cell, whose atoms were relaxed likewise, but on a k-mesh and with its symmetry kept. That widened the gap by 0.01 eV. DD-RSH-CAM's share of exact exchange falls from 100% at short range to 17% at long range, which is the inverse of the crystal's electronic permittivity, and is half way between at 0.4 Å.", "At each structure's end our DFT code searched for a lower electronic state, with the net spin free. The atoms were held in that search, so it can miss a state that is lower only once they have moved. For the states that count it found none more than 0.03 eV lower.", "With r²SCAN, VASP also relaxed the states that are stable or nearly so in a larger supercell, of 96 atoms whose images lie 14.1 Å apart, and corrected them likewise. That changed their energies by −0.01 eV at 0. DD-RSH-CAM wasn't run in that cell, and its energies at those charges are given the same changes. Any other charge takes the change of the nearest one that was repeated.", "As the Fermi level rises through the gap, the defect's charge goes from +2 to 0. (+2/0) lies 0.06 eV above the valence-band top and 3.31 eV below the conduction-band bottom. It takes more than one electron at once, and there the charge +1 lies at most 0.06 eV higher (which is what a free hole adds to the charge of 0), so the size of any negative U isn't known. No negative state was found to be stable in the gap.", "Counting from the valence-band top, the study from r²SCAN's energies, in HSE06's gap of 2.6 eV, has no level in the gap.", "At a charge of 0, it has 4 Se at 2.75 Å, where Zn had 4 Se at 2.47 Å. At a charge of +2, it has 6 Se at 2.76 to 3.25 Å, 2 Zn at 3.11 to 3.23 Å and 1 Mg at 3.22 Å, where Zn had 4 Se at 2.47 Å (of which 1 Se is now 3.64 Å away), and lies 1.8 Å off the site, and 2 Se atoms have moved 0.9 Å off their sites, and two Se have formed a bond of 2.37 Å.", "The defect's own relaxation in DD-RSH-CAM gained 0.36 eV at +2, 0.01 eV at 0, 0.03 eV at −1 and 0.04 eV at −2.", "That near the valence-band top, and at so high a charge, (+2/0) may not lie in the gap at all, given the error of the correction for the cell's size.", "This Ca has no valence electron left to give once the defect's charge is 0, so at +2 the further holes are on the host's atoms."]}, "run_times": ["HSE06 single point, with a search for lower states, in our DFT code (48 atoms): 113 s on 8 vCPUs (AMD EPYC).", "HSE06 relaxation, with a search for lower states, in our DFT code, 6 runs (48 atoms): 54 to 811 s each on 8 vCPUs (AMD EPYC, Intel Xeon).", "HSE06 band edges of the host in our DFT code (8 atoms): 8 s on 16 vCPUs (AMD EPYC).", "HSE06 relaxation of the host's own cell in our DFT code (8 atoms): 14 s on 8 vCPUs (AMD EPYC).", "HSE06 band edges of the host in our DFT code (8 atoms): 13 s on 8 vCPUs (AMD EPYC).", "DD-RSH-CAM single point, with a search for lower states, in our DFT code (48 atoms): 151 s on 8 vCPUs (AMD EPYC).", "DD-RSH-CAM relaxation, with a search for lower states, in our DFT code, 6 runs (48 atoms): 108 to 1,246 s each on 8 vCPUs (AMD EPYC, Intel Xeon).", "DD-RSH-CAM band edges of the host in our DFT code (8 atoms): 13 s on 16 vCPUs (AMD EPYC).", "DD-RSH-CAM relaxation of the host's own cell in our DFT code (8 atoms): 32 s on 8 vCPUs (Intel Xeon).", "DD-RSH-CAM band edges of the host in our DFT code (8 atoms): 18 s on 8 vCPUs (Intel Xeon).", "HSE06 single point of a reference in our DFT code, 2 runs (1 to 2 atoms): 12 to 15 s each on 8 vCPUs (AMD EPYC).", "r²SCAN single point, with a search for lower states, in our DFT code, 2 runs (48 atoms): 40 to 109 s each on 8 vCPUs (AMD EPYC, Intel Xeon).", "r²SCAN single point of a reference in our DFT code, 2 runs (1 to 2 atoms): 4 s each on 8 vCPUs (AMD EPYC)."]}